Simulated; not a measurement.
{"formula": "BiRhS", "space_group": "P2_13", "property": "Pockels effect", "method": {"name": "r²SCAN perturbation theory for χ⁽²⁾, the Raman tensors, the Born charges and the vibrations at Γ, in a clamped cell at 0 K and at low optical frequency", "program": "The DFT code, with our own scripts for combining those by Veithen, Gonze and Ghosez's formula", "known_error": "In our tests on three crystals whose gaps in r²SCAN are under 1.5 eV, CdSe's r was 0.9 times the measured one, GaAs's 1.4 times, and CuCl's had the wrong sign."}, "notes": ["r is in Voigt's notation, with x, y and z along a, b and c. Symmetry gives the entries that aren't listed, and all change sign in the inverted crystal.", "Each largest value is over all polarisations of the light and directions of the field. The field's sense, which isn't given, is the one that makes r positive, and its parts' signs follow that.", "A field E changes the refractive index n by −n³rE/2.", "A direction in square brackets is a lattice vector's.", "If spin–orbit coupling, which this response leaves out, makes the real gap narrower than r²SCAN's is without it, the electrons' response is probably larger, and if it closes or inverts the gap these values don't hold.", "The tests that give the known error had no compound of Bi.", "The remaining notes are on the crystal's structure and ground state.", "Without spin–orbit coupling, the gap in r²SCAN of a compound of Pb, Bi or Po can be far wider than the real one, as it is in PbTe and Bi₂Te₃.", "With spin–orbit coupling a gap in r²SCAN is usually too narrow, so it needn't be nearer the real one than the gap without."], "structure": {"cell": {"a": 6.183}, "sites": [["Bi", "4a", 0.3723, 0.3723, 0.3723], ["Rh", "4a", 0.0205, 0.0205, 0.0205], ["S", "4a", 0.6185, 0.6185, 0.6185]], "relaxed_in": "r²SCAN", "starting_structure": "a calculated one from the Materials Project"}, "values": {"largest_r_pm_per_V": 1.81, "largest_n3r_pm_per_V": 220, "largest_n3r_over_the_permittivity_along_the_field_pm_per_V": 6.84, "of_the_largest_r": {"light_polarised": "along [111]", "field": "along [111]", "electrons_part_pm_per_V": 1.47, "ions_part_pm_per_V": 0.34, "clamped_permittivity_along_the_field": 32.1, "vibrations_that_give_most": [{"frequency_cm-1": 169, "part_pm_per_V": 0.26, "kinetic_energy": "76% on Rh and 17% on Bi"}, {"frequency_cm-1": 192, "part_pm_per_V": 0.06, "kinetic_energy": "76% on Rh and 22% on Bi"}, {"frequency_cm-1": 91, "part_pm_per_V": 0.05, "kinetic_energy": "75% on Bi and 20% on Rh"}]}, "r_pm_per_V": {"r41": 1.57}, "electrons_parts_pm_per_V": {"r41": 1.27}, "ions_parts_pm_per_V": {"r41": 0.29}, "refractive_index": 4.953}, "ground_state": {"method": "r²SCAN", "program": "dft", "energy_above_hull_meV_per_atom": 0, "magnetic_order": "none"}, "notes_on_the_results": {"notes": ["The electrons' response keeps r²SCAN's own gap, which is about 0.8 eV on its k-mesh, though a mesh can miss the band edges. The cell is clamped, as above its acoustic resonances, so the part that a piezoelectric strain adds is left out.", "The product n³r is largest for about the same light and field as r.", "The ratio of n³r to the clamped permittivity along the field is largest for about the same light and field as r."]}, "run_times": {"this_property": ["r²SCAN DFPT Raman tensors and χ⁽²⁾ with their ground state (12 atoms, 4×4×4 k-mesh, 6×6×6 k-mesh for the density and further k-points of its own for the field's response): 1.9 min on 16 vCPUs (AMD EPYC).", "r²SCAN DFPT Γ-point phonons, permittivity and Born charges with their ground state (12 atoms, 5×5×5 k-mesh, further k-points of its own for the field's response): 50 s on 16 vCPUs (AMD EPYC).", "Together these used 43 vCPU-minutes."]}}